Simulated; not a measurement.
{"formula": "Mo2Co21B6", "space_group": "Fm-3m", "property": "magnetic moments under pressure", "method": {"name": "r²SCAN, from cells of slightly less and more volume with the shape and atoms relaxed, at 0 K", "program": "dft", "known_error": "In our tests of r²SCAN on three strongly magnetic metals, the net moment's fall with pressure was within 12% of the measured one in two of them, but three times too small in YFe₂, and in 29 crystals whose d ln m/d ln V was 1 or more, another meta-GGA found no magnetic order in half, and typically differed by a factor of two in the rest."}, "notes": ["The remaining notes are on the crystal's structure and ground state.", "r²SCAN puts the magnetic metals Cr, Fe and Co too low in energy beside many of their compounds, so one that has been made can seem unstable, most of all where that element is among its competing phases.", "r²SCAN can give a metal moments that are too large, or that the real one lacks, and can choose the wrong order."], "caution": "Some of these results are doubtful; see the notes after them.", "values": {"log_moment_slope_with_log_volume": 1.54, "hydrostatic_bulk_modulus_GPa": 252}, "structure": {"cell": {"a": 10.407}, "sites": [["Mo", "8c", 0.25, 0.25, 0.25], ["Co", "4a", 0, 0, 0], ["Co", "32f", 0.3819, 0.3819, 0.3819], ["Co", "48h", 0, 0.1712, 0.1712], ["B", "24e", 0.2749, 0, 0]], "relaxed_in": "r²SCAN", "starting_structure": "a calculated one from the Materials Project"}, "ground_state": {"method": "r²SCAN", "program": "dft", "energy_above_hull_meV_per_atom": 31, "magnetic_order": "ferromagnetic"}, "notes_on_the_results": {"notes": ["With 2% less and more volume (steps of 0.02 in ln V), and the shape and atoms relaxed, in the same magnetic order, the pressure changes by +5.20 and −4.88 GPa, which is a bulk modulus of 252 GPa.", "The integral of the spin density's size, which is 1.04 μB per atom, changes by −3.41% when squeezed and by +2.74% when stretched, so d ln m/d ln V is 1.54. The net moment changes by −0.802 and +0.593 μB per formula unit.", "Its elastic constants didn't settle whether the structure is mechanically stable, and these results are for it with its symmetry kept."]}, "run_times": {"this_property": ["r²SCAN relaxation in a fixed cell, 3 runs (29 atoms, 7×7×7 k-mesh, spin-polarised): from 49 s (2 steps) to 53 s (3 steps) on 16 vCPUs (AMD EPYC), summing to 2.6 min."]}}